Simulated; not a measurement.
{"formula": "Mo2Se3S", "space_group": "P3m1", "property": "point defect", "of": {"defect": "F on Se's site", "site": ["Se", "1a", 0, 0, 0.6193]}, "method": {"name": "r²SCAN+rVV10 supercell at one k-point, searched from several starting structures in PBEsol, corrected for its size, and set against HSE06's band edges", "program": "VASP 6.6.1, with our DFT code for the band edges and the permittivity, and pydefect 0.10.1 for the correction", "known_error": "Twenty donors' levels were 0.15 eV from measured ones on average, but the seven deeper than 0.1 eV were 0.4 off and the worst 1.4; formation energies were 0.5 eV off for Schottky and Frenkel pairs, nearly all in halides, and a like calculation of neutral oxygen vacancies was 0.8 eV off."}, "notes": ["F₂ is taken as no richer than at 1000 K and 1 bar, and all else is at 0 K.", "Only the nearest neighbours are listed, so longer bonds may be left out."], "caution": "Some of these results are doubtful; see the notes after them.", "structure": {"cell": {"a": 3.271, "c": 12.923}, "sites": [["Mo", "1a", 0, 0, 0], ["Mo", "1b", "1/3", "2/3", 0.4902], ["Se", "1a", 0, 0, 0.361], ["Se", "1a", 0, 0, 0.6193], ["Se", "1b", "1/3", "2/3", 0.8699], ["S", "1b", "1/3", "2/3", 0.117]], "relaxed_in": "r²SCAN+rVV10", "starting_structure": "a calculated one from the Open Quantum Materials Database"}, "values": {"host_band_gap_eV": 1.22, "stable_charges": [1, 0], "transition_levels": [{"charges": "+1/0", "above_valence_band_eV": 0.76, "below_conduction_band_eV": 0.46}], "formation_energy_with_fermi_level_at_valence_band_top_eV": {"+1": 0.69, "0": 1.45, "-1": 2.88}, "formation_energy_with_fermi_level_in_mid_gap_eV": 1.3, "growth_for_these_energies": {"favours_the_defect": "most", "chemical_potentials_from_elements_at_0_K_eV": {"F": -3.47, "Se": -1.13}, "in_equilibrium_with": ["the phases into which the crystal would decompose, in its place", "elemental Mo", "solid Mo₃Se₄S₂ from our own calculations", "solid MoF₃ from the Materials Project"]}, "unpaired_electrons": {"+1": 0, "0": 1}, "capture_of_a_carrier": {"charge_before": 0, "captures": "hole", "zero_phonon_line_eV": 0.76, "relaxation_energy_eV": 0.35, "mean_phonon_energy_meV": 22, "huang_rhys_factor": 16.0, "classical_barrier_to_nonradiative_capture_eV": 0.12, "emission_peak_if_radiative_eV": 0.41, "emission_width_at_300_K_eV": 0.33}}, "ground_state": {"method": "r²SCAN+rVV10", "program": "our DFT code", "energy_above_hull_meV_per_atom": 7, "magnetic_order": "none"}, "notes_on_the_results": {"notes": ["Charges from +1 to −1 were calculated, in a supercell of 54 atoms whose images lie 9.8 Å apart. There, at one mean-value k-point, away from Γ, VASP relaxed eleven defect structures with PBEsol, and then, with r²SCAN+rVV10, the best at each charge that the defect held. A relaxation stops, often at its first step in the second functional, once it is predicted to gain under 4 meV more in the first or 8 meV in the second, and that gain is counted. One that runs out of steps may have up to 50 meV left. The size correction (after Kumagai and Oba) uses a static permittivity of 6.6 to 16.1 by axis. Of three sites it is on the one that is lowest at a charge of +1, by 0.02 and 0.33 eV in PBEsol. Its other charges were started only there, and on another site its levels may differ.", "Aligned by the mean electrostatic potential, HSE06's valence-band top lies 0.23 eV below r²SCAN+rVV10's, and its conduction-band bottom 0.12 eV above r²SCAN+rVV10's, whose gap is 0.86 eV with the supercell's settings. Unless it is said below, a deep level stays put while those edges move, so its depth changes by that edge's shift.", "No negative state was found to be stable in the gap (though the crossing (0/−1) lies only 0.21 eV inside the conduction band).", "At a charge of +1, it has 3 Mo at 2.21 Å, where Se had 3 Mo at 2.52 Å, and lies 0.5 Å off the site. At a charge of 0, with one unpaired electron and 73% of the atoms' spin on one Mo, it has 3 Mo at 2.16 to 2.67 Å, where Se had 3 Mo at 2.52 Å, and lies 0.4 Å off the site.", "These energies put the crystal 7 meV per atom above its competing phases of other formulas, which is within the functional's error, so it is taken as level with them, which narrows the chemical potentials' range or fixes them.", "At a charge of 0 the defect can capture a hole from the valence-band top, which frees 0.76 eV. The atoms then move, by 2.7 amu^½ Å in mass-weighted distance, and give 0.35 eV to phonons, so the emission peaks at 0.41 eV. By the forces that set off that motion, the phonons' mean energy is 22 meV, and so the Huang–Rhys factor is 16. That makes the band 0.21 eV wide at half its height in the cold, and 0.33 eV at 300 K. The two states' parabolas cross 0.12 eV up, which is the classical barrier to capture without light. Any error in HSE06's gap passes into these energies. Stiff modes rule the phonons' mean energy, so the Huang–Rhys factor is a lower bound. In our tests in GaN, this method's emission peaks were 0.15 to 0.9 eV too low.", "The remaining notes are on the crystal's structure and ground state.", "At its size, the gap in r²SCAN+rVV10 is typically 20 to 40% too narrow, by our tests, and can be under half the real one."]}, "run_times": {"this_property": ["Our DFT code, r²SCAN single point, 2 runs (6 atoms): 4 s (98 k-points) and 7 s (432 k-points) on 4 vCPUs (AMD EPYC).", "Our DFT code, r²SCAN single point with band energies, 3 runs (6 atoms, 225 k-points): from 5 s (bands at 12 k-points) to 13 s (bands at 123 k-points) on 4 vCPUs (AMD EPYC), summing to 27 s.", "Our DFT code, HSE06 single point with band energies (6 atoms, 144 k-points, bands at 2 k-points): 42 s on 16 vCPUs (AMD EPYC).", "Our DFT code, HSE06 single point (6 atoms, 144 k-points): 31 s on 16 vCPUs (AMD EPYC).", "Our DFT code, r²SCAN DFPT Γ-point phonons, permittivity and Born charges with their ground state (6 atoms, 225 k-points, 225-point k-mesh for the density and further k-points of its own for the field's response): 28 s on 16 vCPUs (AMD EPYC).", "pydefect, finite-size charge corrections, 15 runs: 2 to 3 s each on 4 vCPUs (AMD EPYC), summing to 32 s.", "Its runs, timed or not, include those on the perfect crystal, and any on an element, but not those behind its hull of competing phases."]}}